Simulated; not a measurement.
{"formula": "Nd2MgTiO6", "space_group": "P2_1/c", "property": "refractive index and optical absorption", "method": {"name": "r²SCAN by independent particles, moved to HSE06's gap, without excitons, local fields, phonons or spin–orbit coupling", "program": "our DFT code"}, "notes": ["The 4f electrons of Nd are held in the core, so every transition from or to them is missing, and the real crystal can absorb light below these onsets.", "The onsets share the error of HSE06's gap. In our tests on 35 oxides of early transition metals to which it gave over 4 eV, HSE06's gap was always wider than the measured one, mostly an edge of absorption, by 1.0 eV on average.", "The remaining notes are on the crystal's structure and ground state.", "Nd is calculated as trivalent, with its 4f electrons held in the core, so their moment and levels are left out. Its PAW file is pslibrary's, regenerated with an added f projector that was set by agreement with VASP.", "The gap in r²SCAN is usually too narrow, but the 4f levels that are left out, above all Pr's and Tb's, can really lie inside a wide gap, and make the real one narrower still."], "structure": {"cell": {"a": 5.462, "b": 5.613, "c": 9.507, "beta": 125.05}, "sites": [["Nd", "4e", 0.2374, 0.051, 0.7493], ["Mg", "2a", 0, 0, 0], ["Ti", "2d", 0.5, 0, 0.5], ["O", "4e", 0.1683, 0.1997, 0.4545], ["O", "4e", 0.2527, 0.7137, 0.4516], ["O", "4e", 0.345, 0.0254, 0.2567]], "relaxed_in": "r²SCAN", "starting_structure": "a calculated one from the Open Quantum Materials Database"}, "values": {"refractive_index_at_long_wavelengths": 2.09, "electronic_permittivity": 4.36, "refractive_index_at_589_nm": 2.13, "refractive_index_at_589_nm_by_polarisation": {"at 22° from c": 2.11, "along b": 2.14, "at 13° from a": 2.15}, "birefringence_at_long_wavelengths": 0.035, "birefringence_at_589_nm": 0.038, "abbe_number": 34, "onset_of_direct_absorption_at_1_per_μm_eV": 5.15, "onset_above_band_gap_eV": 0.11, "onset_of_direct_absorption_at_10_per_μm_eV": 5.3, "direct_absorption_at_589_nm_per_μm": 0, "efficiency_of_an_ideal_solar_cell_0.5_μm_thick_by_direct_absorption_percent": 0.0}, "ground_state": {"method": "r²SCAN", "program": "our DFT code", "energy_above_hull_meV_per_atom": 0, "magnetic_order_without_4f_moments": "none"}, "notes_on_the_results": {"notes": ["Every transition is moved up by 1.23 eV, which makes the least direct gap 5.12 eV, as in HSE06. The band gap in HSE06 is 5.04 eV, and without phonons nothing is absorbed between the two.", "The transition across r²SCAN's least direct gap, at Γ, is weak: its Kane energy 2|p|²/m is 0.24 eV, as a mean over polarisations. That is summed over the 2 transitions within about 0.03 eV of the lowest. The first transition at that point whose mean Kane energy is 1 eV or more lies 1.07 eV higher.", "The polarisations' onsets lie close together: their spread, from where one reaches 1 per μm to where all do, is 0.08 eV.", "Up to 12 eV, the mean ε₂, smoothed, has peaks of 4.6 at 5.7 eV, 7.5 at 8.9 eV and 7.6 at 10.5 eV."], "on_the_method": {"known_error": "We have no test with 4f electrons held in the core, and in our tests on 54 other crystals with direct gaps over 1.2 eV, it missed the refractive index measured below the gap by 3% on average."}}, "run_times": {"this_property": ["Our DFT code, HSE06 single point with band energies (20 atoms, 24 k-points, bands at 5 k-points): 2.0 min on 16 vCPUs (AMD EPYC).", "Our DFT code, r²SCAN single point with independent-particle optics, 2 runs (20 atoms, 72 k-points): 32 s (1 k-point for the optics, 63 empty bands) and 9.1 min (85 empty bands) on 4 vCPUs (AMD EPYC).", "Together these used 70 vCPU-minutes."]}}